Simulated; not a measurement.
{"formula": "Fe3Ir", "space_group": "Pmmn", "property": "magnetocrystalline anisotropy and orbital moments", "method": {"name": "r²SCAN with spin–orbit coupling, in the projected form, by second variation, summed by tetrahedra, without the spins' canting", "program": "dft", "known_error": "On 20 ferromagnetic metals in our tests, given their measured structures and orders, it had the measured easy direction for 16 and the anisotropy constant within a factor of two for 10, but another order can reverse its sign. r²SCAN has no unique form for spins that can tilt. On 60 random magnets with small cells, in the DFT code but with smearing, older PAW data and coarser k-meshes, the spin–orbit part in its multicollinear form, which we trust less, differed from the projected form's by a median of 21%, and had the other sign for 6."}, "notes": ["Spin–orbit coupling is added to the collinear state by second variation. In r²SCAN the spin moments within atomic spheres are Fe1 ±2.78, Fe2 ±2.88, Ir ±0.04 μB.", "With so heavy an element, second variation can be a third off a self-consistent result.", "The anisotropy is for 0 K, and includes the dipolar energy. We haven't tested the orbital moments against measurements.", "The remaining notes are on the crystal's structure and ground state.", "r²SCAN puts the magnetic metals Cr, Fe and Co too low in energy beside many of their compounds, so one that has been made can seem unstable, most of all where that element is among its competing phases.", "r²SCAN can give a metal moments that are too large, or that the real one lacks, and can choose the wrong order."], "caution": "The crystal's structure or ground state is in some doubt; see the notes after the results.", "values": {"anisotropy_constant_MJ_per_m3": 5.83, "anisotropy_energy_meV_per_magnetic_atom": 0.61, "easy_axis": "b", "hard_axis": "c", "direction_is_clear_of_the_k_point_error": true, "orbital_moments_μB": {"spins along b": {"Fe1": 0.079, "Fe2": 0.086, "Ir": 0.0}, "spins along a": {"Fe1": 0.105, "Fe2": 0.096, "Ir": 0.006}}}, "structure": {"origin_choice": 2, "cell": {"a": 4.319, "b": 5.08, "c": 4.568}, "sites": [["Fe", "2a", 0.25, 0.25, 0.1575], ["Fe", "4e", 0.25, 0.0079, 0.6619], ["Ir", "2b", 0.25, 0.75, 0.1584]], "relaxed_in": "r²SCAN", "starting_structure": "a calculated one from the Alexandria database"}, "ground_state": {"method": "r²SCAN", "program": "dft", "energy_above_hull_meV_per_atom": 159, "magnetic_order": "antiferromagnetic"}, "notes_on_the_results": {"notes": ["In the calculated order, spins are parallel out to 2.46 Å, and opposed in all of the Fe1–Fe2 pairs at 2.58 Å and in none at 2.61 Å. An element's sites are numbered as they come in the structure. The real crystal's pattern can be another.", "The easiest direction is b. Spins along a cost 0.61 meV per magnetic atom more, and along c, the hardest, 1.22. The barrier between the first two is K = 5.83 MJ/m³, to within about 0.29 from the k-points and how they are summed.", "In meV per magnetic atom, the energy along a less that along b is made of +0.57 from spin–orbit coupling in second variation with smearing, −0.06 from removing the smearing and +0.09 from the dipolar fields between the atoms (without a sample's shape). Half the change in each element's spin–orbit energy is Fe −0.03, Ir +0.50. That splits what two elements cause together equally between them, and would add up to the first part if second order were exact.", "Orbital moments are means over a site's atoms, projected on orthogonalised (Löwdin) atomic orbitals, in second variation, and positive where parallel to the atom's spin.", "The dipolar part is summed over the spin density of the run without spin–orbit coupling. It leaves out each atom's field on itself, taking an atom to be all the points that lie nearest to it.", "In its projected form, r²SCAN sees the spin density only along the direction that is being tested, so a tilt of the spins away from that direction has no exchange field. Symmetry lets the spins cant when they lie along some of these directions. The projected form leaves out the energy of that canting, which can exceed the whole anisotropy, and reverse its sign.", "The finest k-mesh has 1,728 points. The directions' energies are summed on it by tetrahedra, which have no smearing but converge more slowly with the k-mesh. The density, the spin and orbital moments and the elements' shares have a Gaussian smearing of 0.1 eV. The PAW data and the cutoff, of 627 eV, are the defaults of the DFT code.", "The remaining notes are on the crystal's structure and ground state.", "The crystal lies 159 meV per atom above another structure of this formula, one built by analogy with a form of Fe₃Co, in space group P4/mmm.", "Against the structure on which the magnetic orders were first compared, the lowest one's relaxation strains the crystal by up to 2.6% and shifts atoms by up to 0.08 Å."]}, "run_times": {"this_property": ["r²SCAN single point (16 atoms, 216 k-points, spin-polarised): 31 s on 8 vCPUs (Intel Xeon).", "NumPy and SciPy, dipolar sum over the spin density: 7 s on 8 vCPUs (Intel Xeon).", "r²SCAN single point with force-theorem magnetic anisotropy, continued from the converged state (16 atoms, 216 k-points, 1,728-point k-mesh for the non-self-consistent bands, spin-polarised): 9.0 min on 8 vCPUs (Intel Xeon).", "Together these used 77 vCPU-minutes."]}}